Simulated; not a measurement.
{"formula": "K2PbO3", "space_group": "Cmc2_1", "property": "orbital make-up of the electronic states", "method": {"name": "r²SCAN, with Löwdin's projections of the states", "program": "our DFT code", "known_error": "In our tests on 61 crystals, our DFT code and VASP agreed within 0.05 eV on a centre and 1 point on a share nine times in ten, but another choice of orbitals often changes a share by 10 to 60% of itself, and typically moves a centre by 0.1 eV, or by 0.3 for an early metal's d and 0.7 for a metal's p."}, "notes": ["Our DFT code projects the states on free atoms' orbitals, made orthogonal by Löwdin's method, and our own script averages over energy, so counts and shares are approximate.", "A shell's centre is the mean energy of the middle 80% of its filled states, over all its element's atoms, and its marks are the means around their 10% and 90% points. Its count includes its share of the bonds, so a formally empty shell has one too.", "What a shell has below the lowest energy that is counted, as in the 2s bands of N, O and F, is left out, so its count can be short.", "Energies are from the valence-band top, and states are counted down to −12 eV, or −17 for K 3p and Pb 6s. A shell may have gaps between its marks, so its centre is a mean and needn't be a level. Weight in a distant band can pull a mark far out, and the centre too.", "The shares of the highest filled and the lowest empty state are means over any states that are degenerate with them. Those within 0.3 eV can differ, since a flatter band nearby can outweigh that state.", "These states are calculated without spin–orbit coupling, which would split Pb 6p.", "The remaining notes are on the crystal's structure and ground state.", "A real form can lie above another if it is made at high pressure or temperature. DFT can also misrank two forms, as r²SCAN puts rutile above anatase, and hcp Co above bcc.", "The gap in r²SCAN is typically 20 to 30% too narrow, by our tests."], "caution": "Some of these results are doubtful; see the notes after them.", "structure": {"cell": {"a": 10.632, "b": 6.966, "c": 6.007}, "sites": [["K", "8b", 0.1627, 0.1381, 0], ["Pb", "4a", 0, 0.4007, 0.4679], ["O", "4a", 0, 0.1251, 0.3581], ["O", "8b", 0.1332, 0.4656, 0.733]], "relaxed_in": "r²SCAN", "starting_structure": "a calculated one from the Materials Project"}, "values": {"filled_shells": {"K 3p": {"electrons_per_atom": 6.0, "centre_eV": -11.81, "lower_mark_eV": -12.0, "upper_mark_eV": -11.7}, "Pb 6s": {"electrons_per_atom": 1.0, "centre_eV": -6.21, "lower_mark_eV": -6.9, "upper_mark_eV": -5.7}, "Pb 6p": {"electrons_per_atom": 1.0, "centre_eV": -2.36, "lower_mark_eV": -3.1, "upper_mark_eV": -1.3}, "O 2p": {"electrons_per_atom": 5.0, "centre_eV": -1.06, "lower_mark_eV": -3.5, "upper_mark_eV": -0.2}}, "shares_within_0.3_eV_of_the_valence_band_top_percent": {"O 2p": 95, "Pb 6p": 1, "the rest": 4}, "shares_within_0.3_eV_of_the_conduction_band_bottom_percent": {"O 2p": 42, "Pb 6s": 15, "Pb 6p": 1, "the rest": 42}, "shares_of_the_highest_filled_state_percent": {"O 2p": 96, "Pb 6p": 1, "the rest": 3}, "shares_of_the_lowest_empty_state_percent": {"O 2p": 38, "Pb 6s": 13, "the rest": 48}}, "ground_state": {"method": "r²SCAN", "program": "our DFT code", "energy_above_hull_meV_per_atom": 29, "magnetic_order": "none"}, "notes_on_the_results": {"notes": ["The highest energy at which K 3p holds most of the states is −11.61 eV, and the next band begins 4.80 eV above that.", "The rest of the states lies in shells that aren't named, such as most elements' outer s, or in no orbital, as between the atoms. At the conduction-band bottom it is so large that the named shells are a poor description. Most metals' empty p shells aren't projected on, so their neighbours' counts and shares take in part of that weight.", "The remaining notes are on the crystal's structure and ground state.", "The crystal lies 29 meV per atom above another structure of this formula, a measured one (COD 1527292) in space group P6_3/mcm."]}, "run_times": {"this_property": ["Our DFT code, r²SCAN single point with density of states (12 atoms, 100 k-points, 900-point k-mesh for the density of states): 27 s on 16 vCPUs (AMD EPYC)."]}}